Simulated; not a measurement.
{"formula": "Ti4NiSi", "space_group": "P4/mcc", "property": "Bader charges", "method": {"name": "r²SCAN, with Bader's analysis of the density", "program": "our DFT code", "known_error": "In our tests on over 100 crystals, our DFT code's and VASP's mean charges of an element differed by 0.01 e in the median, and by about 0.3 e at most, in perchlorates, where our DFT code's match a calculation with all the electrons."}, "notes": ["A Bader charge is not an oxidation state: in a salt it's usually smaller, and in an alloy it also counts how the atoms share the space.", "Our own script averages the atoms' charges, and gives any maximum of the density on a bond between two like atoms of a non-metal or metalloid to those atoms.", "Electrons between the atoms, as in an electride, count as an atom's unless the density has a maximum there."], "caution": "The crystal's structure or ground state is in some doubt; see the notes after the results.", "structure": {"cell": {"a": 6.095, "c": 4.926}, "sites": [["Ti", "8m", 0.155, 0.3379, 0], ["Ni", "2a", 0, 0, 0.25], ["Si", "2c", 0.5, 0.5, 0.25]], "relaxed_in": "r²SCAN", "starting_structure": "a calculated one from the Alexandria database"}, "values": {"mean_charges_e": {"Ti": 0.84, "Ni": -1.64, "Si": -1.72}, "mean_basin_volumes_Å3": {"Ti": 13.3, "Ni": 18.1, "Si": 20.3}}, "ground_state": {"method": "r²SCAN", "program": "our DFT code", "energy_above_hull_meV_per_atom": 32, "magnetic_order": "antiferromagnetic"}, "notes_on_the_results": {"notes": ["The remaining notes are on the crystal's structure and ground state.", "DFT often gives a metal weak moments that the real one lacks, so this one's may not be real."]}, "run_times": {"this_property": ["Our DFT code, r²SCAN single point with Bader charges (12 atoms, 448 k-points, spin-polarised): 42 s on 16 vCPUs (AMD EPYC)."]}}